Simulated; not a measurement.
{"formula": "Na10CaSn12", "space_group": "I-43m", "property": "Bader charges", "method": {"name": "r²SCAN, with Bader's analysis of the density", "program": "our DFT code", "known_error": "In our tests on over 100 crystals, our DFT code's and VASP's mean charges of an element differed by 0.01 e in the median, and by about 0.3 e at most, in perchlorates, where our DFT code's match a calculation with all the electrons."}, "notes": ["A Bader charge is not an oxidation state: in a salt it's usually smaller, and in an alloy it also counts how the atoms share the space.", "Our own script averages the atoms' charges, and gives any maximum of the density on a bond between two like atoms of a non-metal or metalloid to those atoms.", "The values leave out spin–orbit coupling."], "structure": {"cell": {"a": 11.211}, "sites": [["Na", "8c", 0.1937, 0.1937, 0.1937], ["Na", "12d", 0.25, 0.5, 0], ["Ca", "2a", 0, 0, 0], ["Sn", "24g", 0.091, 0.091, 0.7212]], "relaxed_in": "r²SCAN", "starting_structure": "a measured one from the Crystallography Open Database"}, "values": {"mean_charges_e": {"Na": 0.81, "Ca": 1.34, "Sn": -0.79}, "mean_basin_volumes_Å3": {"Na": 11.7, "Ca": 15.3, "Sn": 47.7}}, "ground_state": {"method": "r²SCAN", "program": "our DFT code", "energy_above_hull_meV_per_atom": 0, "magnetic_order": "none"}, "notes_on_the_results": {"notes": ["The remaining notes are on the crystal's structure and ground state.", "At its size, the gap in r²SCAN is typically 20 to 40% too narrow, by our tests, and can be under half the real one."]}, "run_times": {"this_property": ["Our DFT code, r²SCAN single point with Bader charges (23 atoms, 4×4×4 k-mesh): 44 s on 4 vCPUs (AMD EPYC)."]}}